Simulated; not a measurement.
{"formula": "MnGeOS", "space_group": "P4/nmm", "property": "orbital make-up of the electronic states", "method": {"name": "r²SCAN, with Löwdin's projections of the states", "program": "our DFT code", "known_error": "In our tests on 61 crystals, our DFT code and VASP agreed within 0.05 eV on a centre and 1 point on a share nine times in ten, but another choice of orbitals often changes a share by 10 to 60% of itself, and typically moves a centre by 0.1 eV, or by 0.3 for an early metal's d and 0.7 for a metal's p."}, "notes": ["Our DFT code projects the states on free atoms' orbitals, made orthogonal by Löwdin's method, and our own script averages over energy, so counts and shares are approximate.", "A shell's centre is the mean energy of the middle 80% of its filled states, over all its element's atoms, and its marks are the means around their 10% and 90% points. Its count includes its share of the bonds, so a formally empty shell has one too.", "What a shell has below the lowest energy that is counted, as in the 2s bands of N, O and F, is left out, so its count can be short.", "Energies are from the Fermi level, and states are counted down to −12 eV, or −17 for Ge 4s. A shell may have gaps between its marks, so its centre is a mean and needn't be a level. Weight in a distant band can pull a mark far out, and the centre too.", "Densities of states are of both spins, and are converged to about 5%, except beside narrow peaks and in dips. Those at the Fermi level are averaged over about 0.1 eV, so beside a steep edge they take in its tail.", "The rest of the states lies in shells that aren't named, such as most elements' outer s, or in no orbital, as between the atoms. Most metals' empty p shells aren't projected on, so their neighbours' counts and shares take in part of that weight.", "The remaining notes are on the crystal's structure and ground state.", "Without a U, r²SCAN can turn an insulating sulfide or selenide with moments into a metal, as r²SCAN did GaV₄S₈ in our tests, though most such metals had no gap in HSE06 either.", "r²SCAN can give a metal moments that are too large, or that the real one lacks, and can choose the wrong order."], "values": {"filled_shells": {"Mn 3d": {"electrons_per_atom": 5.2, "centre_eV": -3.97, "lower_mark_eV": -6.8, "upper_mark_eV": -1.9}, "Ge 4s": {"electrons_per_atom": 1.9, "centre_eV": -8.37, "lower_mark_eV": -12.1, "upper_mark_eV": -3.0}, "Ge 4p": {"electrons_per_atom": 1.6, "centre_eV": -4.72, "lower_mark_eV": -6.9, "upper_mark_eV": -1.3}, "O 2p": {"electrons_per_atom": 5.2, "centre_eV": -5.69, "lower_mark_eV": -7.6, "upper_mark_eV": -2.7}, "S 3p": {"electrons_per_atom": 4.5, "centre_eV": -4.93, "lower_mark_eV": -8.7, "upper_mark_eV": -2.7}}, "states_at_the_fermi_level_per_eV_per_atom": 0.4, "mean_states_per_eV_per_atom_in_ranges_from_the_fermi_level": {"−1.5 to 0 eV": 0.15, "−0.3 to 0 eV": 0.23, "0 to 0.3 eV": 0.49, "0 to 1.5 eV": 0.48}, "shares_at_the_fermi_level_percent": {"Ge 4p": 63, "Mn 3d": 13, "O 2p": 8, "S 3p": 3, "Ge 4s": 1, "the rest": 13}, "states_at_the_fermi_level_per_eV_per_atom_of_its_element": {"Mn 3d": 0.2, "Ge 4s": 0.013, "Ge 4p": 0.99, "O 2p": 0.13, "S 3p": 0.046}}, "structure": {"origin_choice": 2, "cell": {"a": 3.991, "c": 8.235}, "sites": [["Mn", "2c", 0.25, 0.25, 0.0426], ["Ge", "2c", 0.25, 0.25, 0.6485], ["O", "2a", 0.75, 0.25, 0], ["S", "2c", 0.25, 0.25, 0.3604]], "relaxed_in": "r²SCAN", "starting_structure": "a calculated one from the Open Quantum Materials Database"}, "ground_state": {"method": "r²SCAN", "program": "our DFT code", "energy_above_hull_meV_per_atom": 304, "magnetic_order": "antiferromagnetic"}, "notes_on_the_results": {"notes": ["Within 1.5 eV of the Fermi level the density of states, per eV and atom and averaged over about 0.1 eV, is highest (0.66) at the upper end of that range. Within 1.5 eV of the Fermi level it is lowest (0.079) at −0.40 eV.", "The remaining notes are on the crystal's structure and ground state.", "Another structure of this formula, one from OQMD in space group Pca2_1, lies 146 meV per atom below the crystal."]}, "run_times": {"this_property": ["Our DFT code, r²SCAN single point with density of states (16 atoms, 243 k-points, 1,156-point k-mesh for the density of states, spin-polarised): 45 s on 16 vCPUs (AMD EPYC)."]}}